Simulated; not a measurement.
{"formula": "CoNi4Pt7", "space_group": "P-1", "property": "plasma frequency and Fermi velocity", "method": {"name": "r²SCAN", "program": "The DFT code and BoltzTraP2 26.3.1", "known_error": "In our tests on 28 metals, its plasma frequencies missed the measured ones by 13% in the median and were mostly too high, most of all in the magnets Fe and FeSn, at 1.7 and 2.6 times the measured."}, "notes": ["BoltzTraP2 interpolated the bands from 16101 irreducible k-points. The sums over the Fermi surface are at 300 K, without spin–orbit coupling. The plasma frequency is Drude's, unscreened. All electrons are taken to have one mean free path λ, which isn't calculated. Correlations that make electrons heavier are left out.", "These are the figures of the magnetic order that is given, and can change much with that order.", "The remaining notes are on the crystal's structure and ground state.", "r²SCAN puts the magnetic metals Cr, Fe and Co too low in energy beside many of their compounds, so one that has been made can seem unstable, most of all where that element is among its competing phases.", "r²SCAN can give a metal moments that are too large, or that the real one lacks, and can choose the wrong order."], "structure": {"cell": {"a": 4.676, "b": 5.344, "c": 7.074, "alpha": 78, "beta": 71.4, "gamma": 89.35}, "sites": [["Co", "1a", 0, 0, 0], ["Ni", "2i", 0.1684, 0.4157, 0.3351], ["Ni", "2i", 0.336, 0.8357, 0.6667], ["Pt", "1c", 0, 0.5, 0], ["Pt", "2i", 0.1659, 0.9165, 0.3405], ["Pt", "2i", 0.3232, 0.3342, 0.6631], ["Pt", "2i", 0.4931, 0.7506, 0.998]], "relaxed_in": "r²SCAN", "starting_structure": "a calculated one from the Alexandria database"}, "values": {"plasma_frequency_eV": 4.44, "rms_fermi_velocity_1e5_m_per_s": 3.35, "resistivity_times_mean_free_path_1e-16_ohm_m2": 10.3, "lowest_plasma_frequency_eV": 4.08, "highest_plasma_frequency_eV": 4.98, "resistivity_times_mean_free_path_along_best_axis_1e-16_ohm_m2": 8.64, "resistivity_times_mean_free_path_along_worst_axis_1e-16_ohm_m2": 11.6, "spin_polarisation_of_current_percent": 27}, "ground_state": {"method": "r²SCAN", "program": "dft", "energy_above_hull_meV_per_atom": 45, "magnetic_order": "ferromagnetic"}, "notes_on_the_results": {"notes": ["The plasma frequency is 4.98 eV at 17° from [11−1], 4.20 at 24° from a and 4.08 at 10° from [011], with a root mean square of 4.44.", "The resistivity times λ is 8.64 × 10⁻¹⁶ Ω m² at 20° from [11−1], 11.2 at 14° from [011] and 11.6 at 14° from a, with a harmonic mean of 10.3.", "The mean plasma frequency is 3.53 eV for the majority spin and 2.69 eV for the minority spin, which add in squares. In these sums the two spins have 0.19 and 0.73 states per eV and atom, with root-mean-square velocities of 5.91 and 2.27 × 10⁵ m/s. With one relaxation time, the current's spin polarisation is 27%, in favour of the majority spin."]}, "run_times": {"this_property": ["r²SCAN single point with band energies, 76 runs (12 atoms, 540 k-points, spin-polarised): from 63 s (bands at 342 k-points) to 5.1 min (bands at 343 k-points) on 16 vCPUs, summing to 3.4 h.", "BoltzTraP2, band interpolation and Boltzmann transport, 3 runs (12 atoms): from 22 s (23 bands, 242 irreducible k-points) to 48 s (24 bands, 1,924 irreducible k-points) on 4 vCPUs (AMD EPYC), summing to 98 s.", "BoltzTraP2, band interpolation and Boltzmann transport, 2 runs (12 atoms, 24 bands): 79 s (5,475 irreducible k-points) and 15 min (16,101 irreducible k-points) on 32 vCPUs (Intel Xeon).", "Together these used 64 vCPU-hours."]}}